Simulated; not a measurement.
{"formula": "CsTlHgCl6", "space_group": "P312", "property": "relaxed structure and formation energy", "method": {"name": "r²SCAN+rVV10", "program": "our DFT code"}, "notes": ["A learned potential took the relaxation's first steps, and DFT finished it. No distortion of lower symmetry was looked for, except any that an order of spins or orbitals brings, so the crystal may be unstable against one.", "The values with spin–orbit coupling rest on a further run, with no atom moved. All the others leave it out. In our tests on six compounds, our DFT code and VASP differed by 0.01 eV per atom on average in the coupling's effect on the formation energy.", "The hull is built from a list of measured and predicted phases of these elements, in the same method. Most of those were relaxed by a learned potential and then loosely by DFT, which in a few left the potential's cell as it was.", "Without spin–orbit coupling, which lowers free atoms of Tl, Pb, Bi and Po, the cohesive energy is too high.", "The formation energy is relative to bcc Cs, hcp Tl, solid Hg and Cl₂ molecules.", "Our list of phases has no other structure of this formula, so none was compared.", "The gap of a halide in r²SCAN+rVV10 is typically 25 to 35% too narrow, by our tests."], "values": {"formation_energy_eV_per_atom": -1.226, "energy_above_hull_meV_per_atom": 48, "cohesive_energy_eV_per_atom": 2.53, "band_gap_eV": 2.55, "gap_is_direct": false, "least_direct_gap_eV": 2.57, "density_g_per_cm3": 4.04, "volume_Å3_per_atom": 34.28, "magnetic_order": "none", "formation_energy_with_spin_orbit_eV_per_atom": -1.212, "band_gap_with_spin_orbit_eV": 2.53, "least_direct_gap_with_spin_orbit_eV": 2.55, "dimensions_of_bonding": 3, "is_polar": false, "nearest_neighbours_Å": {"Tl–Cl": 2.61, "Hg–Cl": 2.67, "Cs–Cl": 3.43}, "neighbours": {"Cs": "6 Cl at 3.43 Å [CsCl₆ octahedron, angles 79 to 102°]", "Tl": "6 Cl at 2.61 Å [TlCl₆ octahedron, angles 85 to 97°]", "Hg": "6 Cl at 2.67 Å [HgCl₆ octahedron, angles 82 to 97°]", "Cl": "1 Tl at 2.61 Å, 1 Hg at 2.67 Å (Tl–Cl–Hg 96°) and 1 Cs at 3.43 Å"}, "shortest_distances_of_other_pairs_Å": {"Tl–Hg": 3.93}, "lowest_mixture_of_other_formulas": [{"formula": "Cs3Tl2Cl9", "space_group": "R-3c", "share_of_atoms": 0.518, "formation_energy_eV_per_atom": -1.647, "structure_is_from": "the Materials Project"}, {"formula": "HgCl2", "space_group": "Pnma", "share_of_atoms": 0.333, "formation_energy_eV_per_atom": -0.845, "structure_is_from": "the Materials Project"}, {"formula": "TlCl3", "space_group": "C2/m", "share_of_atoms": 0.148, "formation_energy_eV_per_atom": -0.939, "structure_is_from": "the Materials Project"}], "energy_above_that_mixture_meV_per_atom": 48}, "structure": {"cell": {"a": 6.805, "c": 7.693}, "sites": [["Cs", "1a", 0, 0, 0], ["Tl", "1d", "1/3", "2/3", 0.5], ["Hg", "1f", "2/3", "1/3", 0.5], ["Cl", "6l", 0.0076, 0.3736, 0.3021]], "relaxed_in": "r²SCAN+rVV10", "before_relaxation": {"source": "a calculated one from the Alexandria database", "space_group": "P312", "cell": {"a": 6.998, "c": 7.739}, "sites": [["Cs", "1a", 0, 0, 0], ["Tl", "1d", "1/3", "2/3", 0.5], ["Hg", "1f", "2/3", "1/3", 0.5], ["Cl", "6l", 0.0082, 0.3819, 0.3007]]}}, "notes_on_the_results": {"notes": ["Through its 6 Cl, Tl shares edges with 3 Hg. Through its 6 Cl, Hg shares edges with 3 Tl. That count leaves out Cs.", "No moments survive from a start with parallel spins.", "The band gap is indirect, from a point near k = (0.67, −0.33, 0.25) to Γ. The least direct gap lies at Γ. Here k is in the reciprocal axes of the conventional cell."], "on_the_method": {"known_error": "On compounds with a large volume per atom in our tests, it missed measured formation enthalpies by 0.06 eV per atom and volumes by 1.7% on average. Its competing phases and elements may have used any of our builds. Put on one zero, their energies agreed within 0.13 meV per atom in nine of ten, but about one magnetic run in fifty ended in another state."}}, "run_times": {"relaxation_and_ground_state": ["The learned potential PET-MAD, first guess at the structure, which DFT may not use (9 atoms): 20 s on 4 vCPUs (AMD EPYC).", "Our DFT code, r²SCAN+rVV10 single point, 3 runs (9 atoms): from 9 s (3×3×3 k-mesh) to 18 s (48 k-points, spin-polarised) on 4 vCPUs (Intel Xeon), summing to 41 s.", "Our DFT code, r²SCAN+rVV10 relaxation (9 atoms, 48 k-points, 7 steps): 27 s on 4 vCPUs (Intel Xeon).", "Our DFT code, r²SCAN+rVV10 single point with band energies, 2 runs (9 atoms, 48 k-points): 11 s (bands at 17 k-points) and 19 s (bands at 34 k-points) on 4 vCPUs (Intel Xeon).", "Our DFT code, r²SCAN+rVV10+SOC single point with band energies (9 atoms, 3×3×3 k-mesh, bands at 11 k-points): 12 s on 16 vCPUs (Intel Xeon).", "Together these used 11 vCPU-minutes."]}}